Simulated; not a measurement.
{"material": "amorphous Ti₀.₆Hf₀.₄O₂ on Si", "family": "amorphous insulators on silicon, germanium and other cubic channels", "design": {"channel": "Si", "host": "Ti", "guest": "Hf", "share": 0.4, "nitrogen": 0}, "what": "one periodic stack of amorphous Ti₀.₆Hf₀.₄O₂ and Si(001), with two interfaces", "formula": "Hf15Ti23O92Si88", "method": "A stack is periodic, with two abrupt interfaces on Si(001), and has no native oxide, interlayer, hydrogen or fixed charge. The insulator has just enough extra anions to take the electrons of the faces' cut bonds. The insulator was melted and quenched between the faces by the learned potential PET-MAD, with every mass set to 25 u, under restraints that keep the channel whole, its back bonds free of anions, the anions apart and the film unpolarised. Then r²SCAN relaxed it for up to about eight steps at one k-point, with the channel's inner planes held, and lined up the two sides by the potentials at their atoms. The insulator's edges are medians over 6 cells of the glass alone, which PET-MAD quenched and r²SCAN relaxed. They are from PBE0 with 1/ε∞ of exact exchange, in one snapshot of PET-MAD's zero-point and 300 K vibrations. The channel's edges are HSE06's at r²SCAN's lattice, with the valence edge raised as spin–orbit coupling raises r²SCAN's. The code is our DFT code, but for the channel's lattice and spin–orbit shift and the glass's ε∞, which are VASP's.", "check_against_measurements": {"summary": "This method failed its check, against internal photoemission from one group on 12 channels and photoemission from seven groups on silicon. Between channels, a change in the insulator's conduction edge over the channel's valence edge was 0.68 eV off (root mean square), where 0.5 was allowed and predicting no change gives 0.70. A change of insulator was 0.69 eV off for electrons, against 0.64, and 0.87 for holes, against 0.92. Without silica, both were about twice as far off as predicting no change. Against internal photoemission, the conduction edges of insulators other than silica lay 0.5 eV too low on silicon, on average, and 0.5 eV too high on germanium. Barriers for holes were 0.7 eV too high on average, and Al₂O₃'s and HfO₂'s on silicon 0.9 to 2.3 eV too high. Nine of the alloy channels weren't compared, SiGe among them. The channel's gap, which the barrier for electrons subtracts, is unchecked, as are the density, the permittivity and the bonds.", "properties": {}}, "caveats": ["The potential feels no long-range field, and it sets where the ions near the interface end up, and so the interface's dipole. Melting eight pairs again in r²SCAN moved their mean barriers by up to 0.7 eV, and the standard errors leave that out.", "A stack has a gap if r²SCAN gives it over 0.3 eV at its one k-point. The others are averaged in, and the mean is unsound if they are the majority.", "By our own rule, a cell is partly crystallised if its cations' strongest Bragg peak is over half a perfect crystal's. Glassy ones have 0.15 to 0.4 of it, and some lie between.", "The hybrid's gaps of these glasses can miss those of real films by about 2 eV either way. Silica's is 9.9 eV against a measured 8.9 (Afanas'ev and Stesmans, 2000)."], "against_photoemission": "This very pair wasn't compared. In the check's TiO₂ on Si, the barrier for holes is 1.13 eV above one group's measured value. This design may miss by another amount.", "this_stack": {"electron_barrier_ev": 0.32, "hole_barrier_ev": 3.478, "r2scan_gap_at_one_k_point_ev": 0.146}, "mean_of_all_stacks": {"electron_barrier_ev": 0.3, "hole_barrier_ev": 3.497, "percent_with_a_gap": 60.0}, "partly_crystallised": false, "strongest_bragg_peak_of_the_cations": 0.213, "mean_atom_of_the_channel_faces": {"bonds_to_insulator_anions": 2.062, "bonds_to_insulator_cations": 0.0, "bonds_along_the_face": 0.0, "share_with_under_four_bonds": 0.0}, "largest_force_left_ev_angstrom": 0.183, "quench_ps": 13.8, "structure_from_learned_potential": {"lattice_angstrom": [[10.88, 0.0, 0.0], [0.0, 10.88, 0.0], [0.0, 0.0, 31.703]], "sites_fractional": [["Si", 0.0155, 0.0343, 0.4254], ["Si", 0.232, 0.2251, 0.4284], ["Si", 0.9809, 0.4917, 0.4284], ["Si", 0.2808, 0.7877, 0.4321], ["Si", 0.4996, 0.9787, 0.4283], ["Si", 0.7843, 0.2756, 0.4332], ["Si", 0.5258, 0.5141, 0.4353], ["Si", 0.7184, 0.7343, 0.4297], ["Si", 0.1271, 0.3775, 0.388], ["Si", 0.3806, 0.1216, 0.3874], ["Si", 0.1289, 0.8815, 0.3881], ["Si", 0.378, 0.6254, 0.3919], ["Si", 0.6304, 0.3757, 0.39], ["Si", 0.8761, 0.1376, 0.3835], ["Si", 0.6222, 0.8686, 0.3819], ["Si", 0.8707, 0.6317, 0.3873], ["Si", 0.0042, 0.2577, 0.342], ["Si", 0.253, 0.0017, 0.3432], ["Si", 0.002, 0.7534, 0.345], ["Si", 0.2529, 0.5035, 0.3458], ["Si", 0.5033, 0.2521, 0.3454], ["Si", 0.7511, 0.0018, 0.3435], ["Si", 0.4946, 0.7439, 0.3426], ["Si", 0.7501, 0.5008, 0.3442], ["Si", 0.125, 0.125, 0.3003], ["Si", 0.375, 0.375, 0.3003], ["Si", 0.125, 0.625, 0.3003], ["Si", 0.375, 0.875, 0.3003], ["Si", 0.625, 0.125, 0.3003], ["Si", 0.875, 0.375, 0.3003], ["Si", 0.625, 0.625, 0.3003], ["Si", 0.875, 0.875, 0.3003], ["Si", 0.0, 0.0, 0.2574], ["Si", 0.25, 0.25, 0.2574], ["Si", 0.0, 0.5, 0.2574], ["Si", 0.25, 0.75, 0.2574], ["Si", 0.5, 0.0, 0.2574], ["Si", 0.75, 0.25, 0.2574], ["Si", 0.5, 0.5, 0.2574], ["Si", 0.75, 0.75, 0.2574], ["Si", 0.125, 0.375, 0.2145], ["Si", 0.375, 0.125, 0.2145], ["Si", 0.125, 0.875, 0.2145], ["Si", 0.375, 0.625, 0.2145], ["Si", 0.625, 0.375, 0.2145], ["Si", 0.875, 0.125, 0.2145], ["Si", 0.625, 0.875, 0.2145], ["Si", 0.875, 0.625, 0.2145], ["Si", 0.0, 0.25, 0.1716], ["Si", 0.25, 0.0, 0.1716], ["Si", 0.0, 0.75, 0.1716], ["Si", 0.25, 0.5, 0.1716], ["Si", 0.5, 0.25, 0.1716], ["Si", 0.75, 0.0, 0.1716], ["Si", 0.5, 0.75, 0.1716], ["Si", 0.75, 0.5, 0.1716], ["Si", 0.125, 0.125, 0.1287], ["Si", 0.375, 0.375, 0.1287], ["Si", 0.125, 0.625, 0.1287], ["Si", 0.375, 0.875, 0.1287], ["Si", 0.625, 0.125, 0.1287], ["Si", 0.875, 0.375, 0.1287], ["Si", 0.625, 0.625, 0.1287], ["Si", 0.875, 0.875, 0.1287], ["Si", 0.9975, 0.0038, 0.086], ["Si", 0.2517, 0.2426, 0.0856], ["Si", 0.9995, 0.4998, 0.087], ["Si", 0.2479, 0.7527, 0.0836], ["Si", 0.4913, 0.0042, 0.0834], ["Si", 0.7439, 0.2537, 0.0857], ["Si", 0.4946, 0.5033, 0.0852], ["Si", 0.7444, 0.7526, 0.0877], ["Si", 0.1162, 0.3632, 0.0472], ["Si", 0.3621, 0.1189, 0.0354], ["Si", 0.1194, 0.8801, 0.0414], ["Si", 0.3642, 0.6206, 0.0398], ["Si", 0.613, 0.3708, 0.0419], ["Si", 0.8677, 0.1288, 0.0443], ["Si", 0.6141, 0.8706, 0.0444], ["Si", 0.87, 0.625, 0.0471], ["Si", 0.9992, 0.241, 0.9994], ["Si", 0.1972, 0.0236, 0.9903], ["Si", 0.9659, 0.7739, 0.0056], ["Si", 0.249, 0.4668, 0.0032], ["Si", 0.4662, 0.2719, 0.9957], ["Si", 0.7601, 0.9803, 0.0066], ["Si", 0.5129, 0.7272, 0.9998], ["Si", 0.7283, 0.5183, 0.006], ["O", 0.0372, 0.2815, 0.8228], ["O", 0.3183, 0.4111, 0.5448], ["O", 0.0328, 0.1678, 0.6438], ["O", 0.6251, 0.6257, 0.446], ["O", 0.1422, 0.6094, 0.5505], ["O", 0.5714, 0.2832, 0.538], ["Hf", 0.0204, 0.9058, 0.6759], ["O", 0.6777, 0.1962, 0.6829], ["O", 0.3364, 0.6372, 0.8398], ["O", 0.6272, 0.6257, 0.9905], ["Hf", 0.9061, 0.5561, 0.6802], ["O", 0.9899, 0.727, 0.6875], ["O", 0.3618, 0.9097, 0.7408], ["O", 0.4867, 0.442, 0.4771], ["O", 0.7486, 0.7836, 0.9165], ["O", 0.8757, 0.4784, 0.7914], ["O", 0.2105, 0.7505, 0.4758], ["O", 0.8852, 0.0691, 0.8031], ["O", 0.3595, 0.8739, 0.8865], ["Hf", 0.5007, 0.6645, 0.8105], ["O", 0.7639, 0.5936, 0.7146], ["O", 0.2064, 0.9739, 0.9419], ["O", 0.1232, 0.1275, 0.4428], ["O", 0.3603, 0.1636, 0.5389], ["Ti", 0.1791, 0.6907, 0.8276], ["O", 0.2597, 0.3333, 0.885], ["O", 0.0224, 0.9159, 0.7474], ["Hf", 0.4259, 0.3515, 0.9041], ["O", 0.0061, 0.7152, 0.9612], ["Ti", 0.5464, 0.2363, 0.7989], ["O", 0.7332, 0.7641, 0.5722], ["Hf", 0.3673, 0.6925, 0.9046], ["O", 0.6696, 0.5749, 0.8071], ["O", 0.7039, 0.0244, 0.9618], ["Ti", 0.7648, 0.427, 0.8277], ["O", 0.0954, 0.1037, 0.8686], ["O", 0.0926, 0.5646, 0.814], ["O", 0.3061, 0.0284, 0.6247], ["O", 0.1683, 0.8835, 0.8312], ["O", 0.3578, 0.3759, 0.9832], ["Ti", 0.4145, 0.0924, 0.5854], ["O", 0.3003, 0.2795, 0.692], ["O", 0.2354, 0.3688, 0.7839], ["O", 0.4884, 0.4325, 0.682], ["O", 0.5792, 0.6224, 0.6124], ["O", 0.9185, 0.0005, 0.4629], ["Ti", 0.4101, 0.3133, 0.5123], ["O", 0.7962, 0.9884, 0.5398], ["Hf", 0.2114, 0.2336, 0.8336], ["Hf", 0.5833, 0.8275, 0.6093], ["Hf", 0.3419, 0.9312, 0.6751], ["O", 0.8278, 0.2572, 0.5771], ["O", 0.5013, 0.0375, 0.6946], ["Hf", 0.1926, 0.9423, 0.7699], ["O", 0.6979, 0.2966, 0.7991], ["O", 0.0338, 0.2781, 0.734], ["Ti", 0.9313, 0.1493, 0.8515], ["O", 0.501, 0.9469, 0.5752], ["Ti", 0.2052, 0.4781, 0.5777], ["O", 0.5071, 0.2418, 0.9474], ["Ti", 0.7622, 0.9835, 0.4839], ["Ti", 0.4611, 0.9755, 0.8542], ["Ti", 0.0838, 0.6844, 0.5054], ["Hf", 0.4961, 0.2397, 0.6797], ["O", 0.8669, 0.8807, 0.9937], ["O", 0.1647, 0.7016, 0.8865], ["O", 0.3289, 0.0885, 0.8645], ["Hf", 0.0464, 0.4136, 0.7769], ["O", 0.9748, 0.792, 0.5305], ["Ti", 0.9508, 0.2914, 0.6162], ["O", 0.3052, 0.2798, 0.4676], ["Hf", 0.4312, 0.5871, 0.655], ["Ti", 0.8616, 0.9557, 0.7618], ["Ti", 0.8732, 0.4073, 0.9166], ["O", 0.4494, 0.785, 0.6542], ["Ti", 0.7287, 0.3099, 0.5339], ["O", 0.9607, 0.9009, 0.6161], ["O", 0.6018, 0.9912, 0.8808], ["O", 0.6017, 0.0214, 0.4636], ["O", 0.0785, 0.3801, 0.594], ["O", 0.4596, 0.8542, 0.8116], ["O", 0.6856, 0.9302, 0.6435], ["O", 0.8456, 0.2995, 0.8684], ["O", 0.6832, 0.9822, 0.7465], ["O", 0.0255, 0.5656, 0.4705], ["O", 0.8508, 0.5956, 0.6209], ["O", 0.1986, 0.8052, 0.6775], ["Hf", 0.137, 0.2003, 0.6938], ["O", 0.4963, 0.7569, 0.9498], ["O", 0.4774, 0.2763, 0.7486], ["O", 0.753, 0.8191, 0.4708], ["O", 0.1918, 0.7379, 0.7653], ["O", 0.4719, 0.5233, 0.9157], ["O", 0.3028, 0.5822, 0.7046], ["O", 0.2256, 0.11, 0.7857], ["O", 0.7424, 0.4794, 0.5438], ["O", 0.5169, 0.0663, 0.801], ["O", 0.5499, 0.6966, 0.8708], ["O", 0.9322, 0.301, 0.9587], ["Ti", 0.7376, 0.9497, 0.9116], ["O", 0.8623, 0.0379, 0.8881], ["Ti", 0.7389, 0.6684, 0.7646], ["O", 0.3912, 0.884, 0.4456], ["Ti", 0.1084, 0.613, 0.9344], ["O", 0.7683, 0.4922, 0.9572], ["O", 0.7394, 0.5024, 0.8816], ["O", 0.4824, 0.2068, 0.62], ["O", 0.1418, 0.4769, 0.9681], ["O", 0.7597, 0.2218, 0.481], ["Ti", 0.8777, 0.8661, 0.5681], ["Hf", 0.3562, 0.4225, 0.7392], ["Hf", 0.6502, 0.6295, 0.9185], ["O", 0.4839, 0.3023, 0.8462], ["O", 0.266, 0.66, 0.9543], ["O", 0.882, 0.387, 0.4434], ["O", 0.4516, 0.5273, 0.7741], ["O", 0.5909, 0.7566, 0.7584], ["O", 0.2988, 0.5442, 0.619], ["O", 0.8646, 0.9941, 0.6995], ["Ti", 0.5214, 0.9291, 0.7618], ["O", 0.1741, 0.0209, 0.7005], ["O", 0.1013, 0.1379, 0.9856], ["Ti", 0.6919, 0.0356, 0.6888], ["O", 0.9924, 0.506, 0.9051], ["Ti", 0.7297, 0.5943, 0.5845], ["Ti", 0.1579, 0.6736, 0.7143], ["Ti", 0.2094, 0.9768, 0.8831], ["O", 0.0592, 0.529, 0.7209], ["O", 0.9024, 0.3837, 0.6596], ["O", 0.8313, 0.7982, 0.7806]]}, "structure_after_r2scan": {"lattice_angstrom": [[10.88, 0.0, 0.0], [0.0, 10.88, 0.0], [0.0, 0.0, 31.703]], "sites_fractional": [["Si", 0.0196, 0.0329, 0.4257], ["Si", 0.2332, 0.2252, 0.4293], ["Si", 0.9841, 0.49, 0.425], ["Si", 0.2865, 0.7832, 0.4322], ["Si", 0.504, 0.9748, 0.4282], ["Si", 0.7887, 0.2761, 0.4315], ["Si", 0.5324, 0.5075, 0.4324], ["Si", 0.7214, 0.7272, 0.4277], ["Si", 0.1309, 0.3749, 0.3873], ["Si", 0.3832, 0.1214, 0.3891], ["Si", 0.1327, 0.8791, 0.3893], ["Si", 0.3806, 0.6214, 0.3921], ["Si", 0.6348, 0.3717, 0.388], ["Si", 0.8797, 0.1341, 0.3837], ["Si", 0.625, 0.8659, 0.3816], ["Si", 0.8738, 0.6304, 0.3856], ["Si", 0.0045, 0.257, 0.3417], ["Si", 0.2545, 0.0021, 0.344], ["Si", 0.0046, 0.7549, 0.3446], ["Si", 0.2539, 0.5032, 0.3452], ["Si", 0.5028, 0.2503, 0.3449], ["Si", 0.752, 0.0014, 0.3433], ["Si", 0.4946, 0.7428, 0.3425], ["Si", 0.7515, 0.5005, 0.3429], ["Si", 0.125, 0.125, 0.3003], ["Si", 0.375, 0.375, 0.3003], ["Si", 0.125, 0.625, 0.3003], ["Si", 0.375, 0.875, 0.3003], ["Si", 0.625, 0.125, 0.3003], ["Si", 0.875, 0.375, 0.3003], ["Si", 0.625, 0.625, 0.3003], ["Si", 0.875, 0.875, 0.3003], ["Si", 0.0, 0.0, 0.2574], ["Si", 0.25, 0.25, 0.2574], ["Si", 0.0, 0.5, 0.2574], ["Si", 0.25, 0.75, 0.2574], ["Si", 0.5, 0.0, 0.2574], ["Si", 0.75, 0.25, 0.2574], ["Si", 0.5, 0.5, 0.2574], ["Si", 0.75, 0.75, 0.2574], ["Si", 0.125, 0.375, 0.2145], ["Si", 0.375, 0.125, 0.2145], ["Si", 0.125, 0.875, 0.2145], ["Si", 0.375, 0.625, 0.2145], ["Si", 0.625, 0.375, 0.2145], ["Si", 0.875, 0.125, 0.2145], ["Si", 0.625, 0.875, 0.2145], ["Si", 0.875, 0.625, 0.2145], ["Si", 0.0, 0.25, 0.1716], ["Si", 0.25, 0.0, 0.1716], ["Si", 0.0, 0.75, 0.1716], ["Si", 0.25, 0.5, 0.1716], ["Si", 0.5, 0.25, 0.1716], ["Si", 0.75, 0.0, 0.1716], ["Si", 0.5, 0.75, 0.1716], ["Si", 0.75, 0.5, 0.1716], ["Si", 0.125, 0.125, 0.1287], ["Si", 0.375, 0.375, 0.1287], ["Si", 0.125, 0.625, 0.1287], ["Si", 0.375, 0.875, 0.1287], ["Si", 0.625, 0.125, 0.1287], ["Si", 0.875, 0.375, 0.1287], ["Si", 0.625, 0.625, 0.1287], ["Si", 0.875, 0.875, 0.1287], ["Si", 0.9985, 0.0034, 0.0861], ["Si", 0.2504, 0.245, 0.0856], ["Si", 0.0051, 0.4957, 0.0857], ["Si", 0.2497, 0.7521, 0.0841], ["Si", 0.4945, 0.0025, 0.0834], ["Si", 0.7452, 0.2527, 0.0855], ["Si", 0.4959, 0.5019, 0.0852], ["Si", 0.7487, 0.7493, 0.0866], ["Si", 0.1341, 0.374, 0.0431], ["Si", 0.3647, 0.1209, 0.0366], ["Si", 0.1224, 0.8792, 0.0418], ["Si", 0.3691, 0.6226, 0.0403], ["Si", 0.6144, 0.3714, 0.0413], ["Si", 0.8742, 0.1328, 0.0437], ["Si", 0.6209, 0.8728, 0.0433], ["Si", 0.8788, 0.6244, 0.0447], ["Si", 0.0139, 0.2416, 0.0006], ["Si", 0.2057, 0.0232, 0.9929], ["Si", 0.9734, 0.7763, 0.0026], ["Si", 0.2562, 0.4931, 0.9938], ["Si", 0.4642, 0.2744, 0.9962], ["Si", 0.7683, 0.9831, 0.0062], ["Si", 0.5201, 0.7259, 0.0005], ["Si", 0.7333, 0.5169, 0.0057], ["O", 0.059, 0.2828, 0.8274], ["O", 0.3561, 0.4117, 0.5466], ["O", 0.0285, 0.1307, 0.6429], ["O", 0.6292, 0.6191, 0.445], ["O", 0.1456, 0.5716, 0.5472], ["O", 0.5841, 0.2673, 0.5388], ["Hf", 0.0352, 0.9422, 0.6722], ["O", 0.682, 0.2042, 0.6788], ["O", 0.3479, 0.6421, 0.8369], ["O", 0.6341, 0.6255, 0.9882], ["Hf", 0.938, 0.5473, 0.6809], ["O", 0.0083, 0.7144, 0.6825], ["O", 0.3715, 0.9175, 0.7404], ["O", 0.5019, 0.4265, 0.4741], ["O", 0.754, 0.783, 0.9166], ["O", 0.8877, 0.4492, 0.7918], ["O", 0.2225, 0.7404, 0.477], ["O", 0.9045, 0.0735, 0.8018], ["O", 0.3729, 0.8666, 0.8853], ["Hf", 0.518, 0.665, 0.8091], ["O", 0.7962, 0.5816, 0.7162], ["O", 0.2249, 0.9679, 0.9448], ["O", 0.1247, 0.1277, 0.4442], ["O", 0.3734, 0.1544, 0.5351], ["Ti", 0.1896, 0.6999, 0.8288], ["O", 0.2512, 0.3292, 0.8935], ["O", 0.036, 0.9334, 0.7423], ["Hf", 0.4204, 0.349, 0.9087], ["O", 0.0211, 0.7341, 0.9561], ["Ti", 0.5287, 0.2408, 0.7993], ["O", 0.7525, 0.7506, 0.5786], ["Hf", 0.3804, 0.6799, 0.9028], ["O", 0.6952, 0.588, 0.8053], ["O", 0.7132, 0.0285, 0.9608], ["Ti", 0.7736, 0.4258, 0.8291], ["O", 0.1102, 0.0965, 0.87], ["O", 0.0972, 0.5755, 0.8164], ["O", 0.315, 0.0199, 0.6182], ["O", 0.1813, 0.8862, 0.8304], ["O", 0.3603, 0.3806, 0.9782], ["Ti", 0.4284, 0.092, 0.5826], ["O", 0.3009, 0.298, 0.6914], ["O", 0.2535, 0.3754, 0.7868], ["O", 0.4938, 0.4425, 0.6806], ["O", 0.5785, 0.6203, 0.6121], ["O", 0.9219, 0.9963, 0.4631], ["Ti", 0.4239, 0.307, 0.5093], ["O", 0.8035, 0.9726, 0.54], ["Hf", 0.2353, 0.2344, 0.8385], ["Hf", 0.593, 0.8249, 0.6096], ["Hf", 0.3473, 0.945, 0.6729], ["O", 0.8463, 0.2605, 0.577], ["O", 0.5041, 0.0504, 0.6922], ["Hf", 0.2037, 0.9515, 0.7695], ["O", 0.6757, 0.3049, 0.8077], ["O", 0.0501, 0.2755, 0.7391], ["Ti", 0.9503, 0.1477, 0.852], ["O", 0.527, 0.9518, 0.5749], ["Ti", 0.2239, 0.4524, 0.5755], ["O", 0.5085, 0.2362, 0.9485], ["Ti", 0.7671, 0.9697, 0.4833], ["Ti", 0.472, 0.9728, 0.8554], ["Ti", 0.0964, 0.6685, 0.5047], ["Hf", 0.501, 0.2507, 0.6778], ["O", 0.8733, 0.8834, 0.9913], ["O", 0.1861, 0.7091, 0.8892], ["O", 0.3425, 0.084, 0.8703], ["Hf", 0.0657, 0.4138, 0.7819], ["O", 0.9889, 0.7755, 0.5309], ["Ti", 0.9816, 0.2676, 0.6111], ["O", 0.2999, 0.2853, 0.4698], ["Hf", 0.4275, 0.5919, 0.6528], ["Ti", 0.8744, 0.9658, 0.7589], ["Ti", 0.8829, 0.4002, 0.9174], ["O", 0.4481, 0.7902, 0.651], ["Ti", 0.7372, 0.306, 0.5333], ["O", 0.9709, 0.8948, 0.6151], ["O", 0.6146, 0.9881, 0.8804], ["O", 0.6082, 0.0151, 0.4637], ["O", 0.1189, 0.3211, 0.5845], ["O", 0.4781, 0.8543, 0.8109], ["O", 0.6871, 0.9223, 0.6479], ["O", 0.8562, 0.2974, 0.8692], ["O", 0.6894, 0.9922, 0.7457], ["O", 0.0307, 0.5652, 0.467], ["O", 0.8457, 0.5458, 0.6251], ["O", 0.2012, 0.8276, 0.68], ["Hf", 0.132, 0.2334, 0.6891], ["O", 0.4878, 0.7505, 0.9507], ["O", 0.4801, 0.2804, 0.7461], ["O", 0.7603, 0.8076, 0.4698], ["O", 0.1947, 0.7467, 0.7656], ["O", 0.4933, 0.5145, 0.9115], ["O", 0.3151, 0.5978, 0.7053], ["O", 0.2486, 0.1096, 0.7907], ["O", 0.7381, 0.4759, 0.5441], ["O", 0.5196, 0.0698, 0.8015], ["O", 0.5587, 0.693, 0.8702], ["O", 0.9477, 0.2998, 0.9581], ["Ti", 0.7504, 0.9497, 0.9121], ["O", 0.8742, 0.0364, 0.8869], ["Ti", 0.7498, 0.6769, 0.7602], ["O", 0.3961, 0.8802, 0.4461], ["Ti", 0.1031, 0.6084, 0.9319], ["O", 0.7736, 0.4844, 0.9567], ["O", 0.7574, 0.5074, 0.8807], ["O", 0.4753, 0.2149, 0.6188], ["O", 0.1082, 0.5139, 0.9801], ["O", 0.7647, 0.2281, 0.4805], ["Ti", 0.8914, 0.8547, 0.5673], ["Hf", 0.3625, 0.4318, 0.7391], ["Hf", 0.6621, 0.6249, 0.9179], ["O", 0.4406, 0.2923, 0.8447], ["O", 0.2823, 0.5822, 0.9465], ["O", 0.8854, 0.388, 0.4418], ["O", 0.4722, 0.5227, 0.7745], ["O", 0.5998, 0.7583, 0.7545], ["O", 0.291, 0.5341, 0.6203], ["O", 0.8693, 0.0041, 0.6978], ["Ti", 0.529, 0.9341, 0.7618], ["O", 0.1905, 0.0517, 0.6967], ["O", 0.108, 0.134, 0.984], ["Ti", 0.6948, 0.043, 0.6881], ["O", 0.001, 0.5035, 0.903], ["Ti", 0.7314, 0.5803, 0.5876], ["Ti", 0.1648, 0.6844, 0.7142], ["Ti", 0.2227, 0.9708, 0.8864], ["O", 0.0825, 0.5288, 0.7254], ["O", 0.0049, 0.369, 0.6583], ["O", 0.8451, 0.8065, 0.7747]]}, "definitions": "The barrier for holes is the channel's valence edge less the insulator's, and that for electrons is the insulator's conduction edge less the channel's. By our own rule, the glass's valence edge passes over one filled level for every 20 anions, which in oxides usually puts it 0.2 to 0.7 eV under the highest, and with nitrogen can put it further. Its conduction edge passes over up to as many empty levels that are spread over fewer than ten atoms.", "run_times": ["r²SCAN and HSE06 on the channel's crystal in our DFT code (8 atoms): 26 s on 16 vCPUs (Intel Xeon).", "melt, quench and vibrations of the glass with PET-MAD, 6 runs (105 atoms): 894 to 1,101 s each on 4 vCPUs (Intel Xeon).", "r²SCAN relaxation of the glass in our DFT code, 6 runs (105 atoms): 194 to 494 s each on 16 vCPUs (AMD EPYC).", "levels of the glass in our DFT code, once with HSE06 and twice with dielectric-dependent PBE0, 6 runs (105 atoms): 345 to 821 s each on 16 vCPUs (AMD EPYC, Intel Xeon).", "melt and quench of the insulator on the channel with PET-MAD, 10 runs (218 atoms): 534 to 1,273 s each on 16 vCPUs (AMD EPYC, Intel Xeon).", "r²SCAN relaxation of the stack in our DFT code, 10 runs (218 atoms): 146 to 523 s each on 16 vCPUs (AMD EPYC, Intel Xeon)."]}